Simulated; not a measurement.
{"formula": "KTl4Np3O12", "space_group": "Im-3m", "property": "relaxed structure and formation energy", "method": {"name": "r²SCAN", "program": "dft", "known_error": "On compounds of Pa to Cm in our tests, with or without rVV10, it missed over 50 measured formation enthalpies by 0.07 to 0.08 eV per atom and 147 volumes by 2.2% on average."}, "notes": ["A learned potential took the relaxation's first steps, and DFT finished it. No distortion of lower symmetry was looked for, except any that an order of spins or orbitals brings, so the crystal may be unstable against one.", "The values with spin–orbit coupling rest on a further run, with no atom moved and the spins started along c. All the others leave it out. With Pa to Cm we haven't tested the coupling's effect on the formation energy against measurement, and it can differ much between functionals and between programs.", "The hull is built from a list of measured and predicted phases of these elements, in the same method. Most of those were relaxed by a learned potential and then loosely by DFT, which in a few left the potential's cell as it was.", "In our tests the cohesive energies of Th to Cm missed by up to 1 eV per atom.", "Without spin–orbit coupling, which lowers free atoms of Tl, Pb, Bi and Po, the cohesive energy is too high.", "The states at the Fermi level are averaged over about 0.1 eV.", "A label such as O1 counts that element's sites, in the structure's order.", "The formation energy is relative to bcc K, hcp Tl, α-Np and O₂ molecules.", "Our list of phases has no other structure of this formula, so none was compared.", "A partly filled 5f shell has several states in r²SCAN, and a calculation can end in one that is up to 0.1 eV per atom above the lowest, with another gap and another ranking of the magnetic orders.", "The moments on neptunium are the spins alone, without the orbital moment, which opposes the spin and is usually as large or larger. The real moments on neptunium, and their order, may be quite different, or they may vanish.", "Neptunium has no stable isotope, so this crystal is radioactive.", "r²SCAN can give a metal moments that are too large, or that the real one lacks, and can choose the wrong order."], "caution": "Some of these results are doubtful; see the notes after them.", "values": {"formation_energy_eV_per_atom": -2.267, "energy_above_hull_meV_per_atom": 37, "cohesive_energy_eV_per_atom": 5.09, "band_gap_eV": 0.0, "states_at_fermi_level_per_eV_per_atom": 0.73, "unenhanced_sommerfeld_coefficient_mJ_per_K2_per_mol_of_atoms": 1.73, "density_g_per_cm3": 8.73, "volume_Å3_per_atom": 16.74, "magnetic_order": "antiferromagnetic", "kind_of_order_is_decided_in_this_method": false, "net_moment_μB_per_formula_unit": 0.0, "formation_energy_with_spin_orbit_eV_per_atom": -2.267, "band_gap_with_spin_orbit_eV": 0.0, "states_at_fermi_level_with_spin_orbit_per_eV_per_atom": 0.72, "dimensions_of_bonding": 3, "is_polar": false, "nearest_neighbours_Å": {"Np–O": 1.84, "K–O": 2.53, "Tl–O": 3.09}, "neighbours": {"K": "6 O at 2.53 Å [KO₆ octahedron]", "Tl": "12 O (6 at 3.09 and 6 at 3.11 Å) [TlO₁₂ cuboctahedron]", "Np": "6 O (2 at 1.84 and 4 at 2.19 Å, the nearest two 180° apart) [NpO₆ octahedron, uneven bonds]", "O1": "2 Np at 2.19 Å (180° apart) and 4 Tl at 3.09 Å", "O2": "1 Np at 1.84 Å, 1 K at 2.53 Å and 4 Tl at 3.11 Å"}, "shortest_distances_of_other_pairs_Å": {"K–Tl": 3.79, "Tl–Np": 3.79}, "lowest_mixture_of_other_formulas": [{"formula": "Tl2NpO4", "space_group": "I4/mmm", "share_of_atoms": 0.525, "formation_energy_eV_per_atom": -2.129, "structure_is_by_analogy": true}, {"formula": "K2Np2O7", "space_group": "Imma", "share_of_atoms": 0.275, "formation_energy_eV_per_atom": -2.895, "structure_is_from": "Alexandria"}, {"formula": "Tl2Np2O7", "space_group": "Imma", "share_of_atoms": 0.138, "formation_energy_eV_per_atom": -2.484, "structure_is_by_analogy": true}, {"formula": "Tl2O3", "space_group": "Ia-3", "share_of_atoms": 0.062, "formation_energy_eV_per_atom": -0.783, "structure_is_from": "the Materials Project"}], "energy_above_that_mixture_meV_per_atom": 37}, "structure": {"cell": {"a": 8.749}, "sites": [["K", "2a", 0, 0, 0], ["Tl", "8c", 0.25, 0.25, 0.25], ["Np", "6b", 0, 0.5, 0.5], ["O", "12d", 0.25, 0, 0.5], ["O", "12e", 0.2895, 0, 0]], "relaxed_in": "r²SCAN", "before_relaxation": {"source": "a calculated one from the Alexandria database", "space_group": "Im-3m", "cell": {"a": 8.845}, "sites": [["K", "2a", 0, 0, 0], ["Tl", "8c", 0.25, 0.25, 0.25], ["Np", "6b", 0, 0.5, 0.5], ["O", "12d", 0.25, 0, 0.5], ["O", "12e", 0.2889, 0, 0]]}}, "notes_on_the_results": {"notes": ["Through its 12 O, Tl shares faces with 6 Tl and 6 Np, and corners with 12 Tl. Through its 6 O, Np shares faces with 8 Tl, and corners with 4 Np (Np–O–Np 180°). That count leaves out K.", "The magnetic order is undecided, since the lowest states are too close to rank with confidence.", "Any gap is under 0.05 eV. Its Fermi level lies less than 0.1 eV above a gap of about 0.5 eV, with 4 electrons between them for every 40 atoms, and less than 0.1 eV below a gap of about 1.2 eV, with 2 holes between them for every 40 atoms. r²SCAN puts the filled 5f levels of neptunium too high and the empty ones too low, which can close a gap. Such salts are usually insulators, so the real crystal may well have a gap."]}, "run_times": {"relaxation_and_ground_state": ["The learned potential PET-OMat, first guess at the structure, which DFT may not use (20 atoms): 14 s on 4 vCPUs (AMD EPYC).", "r²SCAN single point, 11 runs (20 atoms): from 27 s (5×5×5 k-mesh, light settings) to 2.9 min (4×4×4 k-mesh, spin-polarised, light settings) on 4 vCPUs (Intel Xeon), summing to 17 min.", "r²SCAN single point, 22 runs (spin-polarised): from 19 s to 3.4 min (both of those: 40 atoms, 54 k-points, light settings) on 16 vCPUs (Intel Xeon), summing to 26 min.", "r²SCAN relaxation (20 atoms, 5×5×5 k-mesh, spin-polarised, 5 steps): 63 s on 16 vCPUs (Intel Xeon).", "r²SCAN single point with band energies (40 atoms, 128 k-points, bands at 36 k-points, spin-polarised): 2.3 min on 16 vCPUs (Intel Xeon).", "r²SCAN single point with density of states (40 atoms, 32 k-points, 256-point k-mesh for the density of states, spin-polarised): 44 s on 16 vCPUs (Intel Xeon).", "r²SCAN+SOC single point with density of states (40 atoms, 32 k-points, 256-point k-mesh for the density of states): 31 min on 16 vCPUs (Intel Xeon).", "Together these used 17 vCPU-hours."]}}